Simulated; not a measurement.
{"formula": "ZnS", "space_group": "P6_3mc", "property": "Pockels effect", "method": {"name": "r²SCAN perturbation theory for χ⁽²⁾, the Raman tensors, the Born charges and the vibrations at Γ, in a clamped cell at 0 K and at low optical frequency", "program": "The DFT code, with our own scripts for combining those by Veithen, Gonze and Ghosez's formula", "known_error": "In our tests on ten bulk crystals with gaps over 1.5 eV in r²SCAN, a main entry was typically 16% from the measured one and 0.6 to 1.3 times it, but three or four times off against films of AlN and GaN, and other entries were rougher."}, "notes": ["r is in Voigt's notation, with x along a and z along c. Symmetry gives the entries that aren't listed, and all change sign in the inverted crystal.", "Each largest value is over all polarisations of the light and directions of the field. The field's sense, which isn't given, is the one that makes r positive, and its parts' signs follow that.", "A field E changes the refractive index n by −n³rE/2.", "The remaining notes are on the crystal's structure and ground state.", "The gap in r²SCAN is typically 20 to 30% too narrow, by our tests."], "structure": {"cell": {"a": 3.81, "c": 43.577}, "sites": [["Zn", "2a", 0, 0, 0], ["Zn", "2a", 0, 0, 0.2142], ["Zn", "2b", "1/3", "2/3", 0.0714], ["Zn", "2b", "1/3", "2/3", 0.2856], ["Zn", "2b", "1/3", "2/3", 0.4286], ["Zn", "2b", "1/3", "2/3", 0.6428], ["Zn", "2b", "1/3", "2/3", 0.8571], ["S", "2a", 0, 0, 0.0535], ["S", "2a", 0, 0, 0.2677], ["S", "2b", "1/3", "2/3", 0.1249], ["S", "2b", "1/3", "2/3", 0.3391], ["S", "2b", "1/3", "2/3", 0.4821], ["S", "2b", "1/3", "2/3", 0.6963], ["S", "2b", "1/3", "2/3", 0.9107]], "relaxed_in": "r²SCAN", "starting_structure": "a calculated one from the Materials Project"}, "values": {"largest_r_pm_per_V": 2.08, "largest_n3r_pm_per_V": 26.3, "largest_n3r_over_the_permittivity_along_the_field_pm_per_V": 3.08, "of_the_largest_r": {"light_polarised": "along c", "field": "along c", "electrons_part_pm_per_V": 1.56, "ions_part_pm_per_V": 0.52, "clamped_permittivity_along_the_field": 8.55, "vibrations_that_give_most": [{"frequency_cm-1": 273, "part_pm_per_V": 0.52, "kinetic_energy": "67% on S and 33% on Zn"}]}, "r_pm_per_V": {"r33": -2.08, "r13": 1.02, "r51": 1.02}, "electrons_parts_pm_per_V": {"r33": -1.56, "r13": 0.75, "r51": 0.75}, "ions_parts_pm_per_V": {"r33": -0.52, "r13": 0.27, "r51": 0.27}, "refractive_indices_for_light_polarised": {"across c": 2.329, "along c": 2.331}}, "measured": ["Measured on ZnS (wurtzite, P63mc): refractive index 2.36 (at 589 nm, in the basal plane).", "Measured on ZnS (wurtzite, P63mc): refractive index 2.368 (at 589 nm, along c).", "Measured on ZnS (hexagonal, P63mc): refractive index 2.36 (at 633 nm, along c).", "Measured on ZnS (phase not stated): refractive index 2.356 (single crystal, at 589.3 nm, in the basal plane, uniaxial (hexagonal) form)."], "ground_state": {"method": "r²SCAN", "program": "dft", "energy_above_hull_meV_per_atom": 0, "magnetic_order": "none"}, "notes_on_the_results": {"notes": ["The electrons' response keeps r²SCAN's own gap, which is about 2.7 eV on its k-mesh, though a mesh can miss the band edges. The cell is clamped, as above its acoustic resonances, so the part that a piezoelectric strain adds is left out.", "The product n³r is largest for about the same light and field as r.", "The ratio of n³r to the clamped permittivity along the field is largest for about the same light and field as r."]}, "run_times": {"this_property": ["r²SCAN DFPT Raman tensors and χ⁽²⁾ with their ground state (28 atoms, 36 k-points, 121-point k-mesh for the density and further k-points of its own for the field's response): 7.6 min on 16 vCPUs (Intel Xeon).", "r²SCAN DFPT Γ-point phonons, permittivity and Born charges with their ground state (28 atoms, 49 k-points, further k-points of its own for the field's response): 4.1 min on 16 vCPUs (AMD EPYC).", "Together these used 3.1 vCPU-hours."]}}